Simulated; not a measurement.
{"formula": "Cu3PdCl8", "space_group": "C2/m", "property": "electric field gradients and quadrupole couplings", "method": {"name": "r²SCAN+U+rVV10 (U = 3 eV on Cu)", "program": "dft", "known_error": "In our tests on 74 crystals, none a known magnet or with a U, 83 quadrupole couplings lay typically 10% from the measured ones, but small ones can be far off, and in four salts with nearly degenerate d orbitals Fe's Mössbauer splittings were mostly 1.6 to 3 times too large."}, "notes": ["The gradients are for atoms at rest. Vzz is the tensor's principal value of largest size. A coupling is the size of eQVzz/h, for the isotope's tabulated quadrupole moment Q (Stone, IAEA, INDC(NDS)-0833, 2021). A site's number counts its element's sites in the structure's order.", "The remaining notes are on the crystal's structure and ground state.", "In our tests on five chlorides and bromides, the gap in r²SCAN with a U was up to 1.5 eV too narrow.", "r²SCAN+U+rVV10 can choose the wrong magnetic order, or give one to a crystal that really has none.", "Where Cu is beyond divalent, the gap and the moments can be false: r²SCAN with a U gave both to LaCuO₃, whose films are paramagnetic metals (Wang et al., arXiv:2504.07369, 2025)."], "caution": "The crystal's structure or ground state is in some doubt; see the notes after the results.", "values": {"sites": {"Cu1": {"Vzz_1e21_V_per_m2": -13.2, "asymmetry": 0.03, "Vzz_axis": "at 90° to its shortest bond (to Cl)", "isotope": "63Cu", "quadrupole_coupling_size_MHz": 70.3, "highest_NQR_line_MHz": 35.1}, "Cu2": {"Vzz_1e21_V_per_m2": -11.9, "asymmetry": 0.06, "Vzz_axis": "at 89° to its shortest bond (to Cl)", "isotope": "63Cu", "quadrupole_coupling_size_MHz": 63.6, "highest_NQR_line_MHz": 31.8}, "Pd": {"Vzz_1e21_V_per_m2": null}, "Cl1": {"Vzz_1e21_V_per_m2": -12.8, "asymmetry": 0.34, "isotope": "35Cl", "quadrupole_coupling_size_MHz": 25.2, "highest_NQR_line_MHz": 12.8}, "Cl2": {"Vzz_1e21_V_per_m2": -11.0, "asymmetry": 0.35, "isotope": "35Cl", "quadrupole_coupling_size_MHz": 21.6, "highest_NQR_line_MHz": 11.0}, "Cl3": {"Vzz_1e21_V_per_m2": -14.2, "asymmetry": 0.53, "isotope": "35Cl", "quadrupole_coupling_size_MHz": 28.0, "highest_NQR_line_MHz": 14.7}}}, "structure": {"cell": {"a": 13.261, "b": 6.62, "c": 6.747, "beta": 117.4}, "sites": [["Cu", "2a", 0, 0, 0], ["Cu", "4f", 0.25, 0.25, 0.5], ["Pd", "2b", 0, 0.5, 0], ["Cl", "4i", 0.229, 0, 0.7088], ["Cl", "4i", 0.2526, 0, 0.2677], ["Cl", "8j", -0.0024, 0.2474, 0.2331]], "relaxed_in": "r²SCAN+U+rVV10 (U = 3 eV on Cu)", "starting_structure": "a calculated one from the Alexandria database"}, "ground_state": {"method": "r²SCAN+U+rVV10", "program": "dft", "energy_above_hull_meV_per_atom": 15, "magnetic_order": "antiferromagnetic"}, "notes_on_the_results": {"notes": ["In 10²¹ V/m², Vzz comes out as −26.2 (asymmetry 0.03) at Pd. That isn't given as a value, since it's what is left of large parts that cancel, on which our codes have disagreed.", "By Löwdin's projections, Cu1's d orbitals hold 9.41 electrons, and dxy + dx²−y² − (dxz + dyz)/2 − dz² is −0.54, with z along the axis of Vzz; Cu2's d orbitals hold 9.43 electrons, and dxy + dx²−y² − (dxz + dyz)/2 − dz² is −0.52, with z along the axis of Vzz. These counts move charge from anions to cations, so they compare only between sites with like neighbours, and to about 0.03 electron. A positive imbalance makes Vzz more positive, but uneven p orbitals, which aren't counted, often outweigh it.", "The gradients are those of the magnetic state, whose order, uneven filling of the orbitals or slight distortion can give a site a gradient or an asymmetry that the structure's symmetry forbids. Where it makes a site's atoms differ, the largest is given. Vzz runs from −11.0 to −10.5 at Cl2. An NQR line leaves out the hyperfine field of that order, which would split it.", "The remaining notes are on the crystal's structure and ground state.", "In its magnetic order, a distortion shifts atoms by up to 0.01 Å, which is averaged out in the structure that is given.", "The electrons with a U may settle in several states, and this is the lowest that a search found in this cell."]}, "run_times": {"this_property": ["r²SCAN+U+rVV10 single point with electric field gradients (24 atoms, 72 k-points, spin-polarised): 42 s on 16 vCPUs (AMD EPYC).", "r²SCAN+U+rVV10 single point (24 atoms, 72 k-points, spin-polarised): 2.8 min on 16 vCPUs (Intel Xeon).", "Together these used 56 vCPU-minutes."]}}